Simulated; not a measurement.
{"formula": "Y5RuAg2", "space_group": "Pbam", "property": "optical response and colour of a metal", "method": {"name": "r²SCAN", "program": "dft", "known_error": "In our tests on 21 metals, its reflectance near 633 nm missed the measured one by 4 percentage points in the median, but by 19 to 28 in copper, TiN and AuAl₂, and in an earlier test by 38 in VN."}, "notes": ["The spectrum is that of independent particles, without local fields or spin–orbit coupling. The free electrons' damping isn't calculated, but taken as 0.1 eV. The transitions between bands are smeared by 0.1 eV, and their lifetimes, which would smooth peaks and dips, are left out.", "A reflectance is a flat surface's at normal incidence, and the colour is that of its mirror reflection in daylight. They and ε are means over polarisations. The film is free-standing and has that mean ε, and the sunlight is AM1.5G. The sphere is far smaller than the wavelength, and a value for a range is a mean over photon energy. The dip is the lowest clear local minimum from 390 to 750 nm, and its place is only rough.", "r²SCAN puts the filled d bands of Ag too high, so any transitions from them begin too low, in a true metal by some tenths of an eV.", "The lowest plasmon is taken as the first energy at which ε₁ rises through zero with an ε₂ under 2, or under 5 if that zero is sharp. The strongest peak of energy loss can lie far higher. Over 8 eV ε₁ often grazes zero, so the plasmon can be many eV wide, and another zero could have counted. Its energy hasn't been tested against measurement."], "structure": {"cell": {"a": 7.152, "b": 11.825, "c": 4.838}, "sites": [["Y", "2a", 0, 0, 0], ["Y", "4g", 0.1474, 0.296, 0], ["Y", "4h", 0.1778, 0.5866, 0.5], ["Ru", "2c", 0, 0.5, 0], ["Ag", "4h", 0.0806, 0.8428, 0.5]], "relaxed_in": "r²SCAN", "starting_structure": "a calculated one from the Alexandria database"}, "values": {"unscreened_plasma_energy_of_free_electrons_eV": 2.34, "least_unscreened_plasma_energy_over_polarisations_eV": 1.93, "polarisation_of_plasmon_and_onset": "along c", "lowest_plasmon_eV": 12.02, "interband_onset_eV": null, "reflectance_percent": {"450 nm": 44, "550 nm": 50, "633 nm": 49, "650 nm": 49}, "permittivity_at_633_nm": {"ε1": -0.15, "ε2": 15}, "dip_in_reflectance": {"wavelength_nm": 440, "reflectance_percent": 44}, "interband_ε2": {"0.5 eV": 73, "0.75 eV": 40, "1 eV": 28, "1.25 eV": 24, "1.5 eV": 19, "2 eV": 15, "3 eV": 12, "5 eV": 5.3}, "plasmonic_quality_−ε1/ε2_at_633_nm": 0.01, "colour_CIELAB": {"L*": 75, "a*": -2, "b*": 4, "C*": 4}, "sunlight_absorbed_by_an_opaque_piece_percent": 45, "daylight_through_a_10_nm_film_percent": 30, "width_of_hyperbolic_range_eV": 0.0, "absorption_of_a_small_sphere_in_water_um2_per_um3": {"400 to 700 nm": 19, "700 to 1350 nm": 7.1}, "mean_interband_ε2_from_800_to_2500_nm": 33}, "ground_state": {"method": "r²SCAN", "program": "dft", "energy_above_hull_meV_per_atom": 31, "magnetic_order": "none"}, "notes_on_the_results": {"notes": ["The free electrons' plasma energy is 2.34 eV (2.1 along a, 1.9 along b and 2.8 along c). The plasmon is given for light polarised along c, where the crystal conducts best. That polarisation's ε₁ first rises through zero at 1.80 eV, but with an ε₂ of 10 that is too damped to count as a plasmon. The lowest zero that is sharp, or has little loss, is the plasmon at 12.02 eV.", "For light polarised along c, the ε₂ of the transitions between bands is already over 1 at 0.3 eV, the lowest energy that is looked at, so no onset is given. A clear window, in which it stays under 1 just above the plasmon, is looked for only where the plasmon lies under 5 eV.", "At 633 nm, by axis, ε is 0.17 + 16i along a, −2.8 + 18i along b and 2.2 + 12i along c. Depending on the polarisation, it reflects 49% along a, 55% along b and 42% along c, a contrast of 13 points.", "The absorption of a small sphere of it in water has no strong, clear peak between 0.5 and 5 eV, but rises to 91 μm² per μm³ by 5 eV. The sphere's plasmon needs ε₁ near −3.5 and a small ε₂.", "From 2.71 eV to 3.37 eV, ε₁ is negative for one polarisation and positive for another, and that is the widest of several such stretches. But to count as hyperbolic it has to be larger in size than ε₂ in both, and no such range is 0.05 eV wide. Within that stretch it comes nearest at 3.01 eV, where ε is −1.7 + 12i along a, −0.27 + 12i along b and 1.4 + 10i along c."]}, "run_times": {"this_property": ["r²SCAN single point with independent-particle optics (16 atoms, 150 k-points, 75-point k-mesh for the optics, 283 bands, k·p interpolation between the k-points): 1.8 min on 16 vCPUs (Intel Xeon)."]}}